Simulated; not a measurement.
{"material": "A free film of tetragonal (P4₂/nmc) HfO2 with (100) faces, 8 layers of cations thick, at its crystal's own lattice, with 2 × (O replaced by 2 F) on each face of the cell", "series": ["A free film of tetragonal (P4₂/nmc) HfO2 with (100) faces, 8 layers of cations thick, at its crystal's own lattice, with both faces ended alike. What changes is the ending.", "A free film of HfO2 with faces that come from the fluorite cube's {110}, 8 layers of cations thick, at its crystal's own lattice, with 2 × (O replaced by 2 F) on each face of the cell. What changes is the phase and its face.", "A free film of tetragonal (P4₂/nmc) HfO2 with (100) faces, 8 layers of cations thick, at its crystal's own lattice, with n × (O replaced by 2 F) on each face of the cell. What changes is the number n.", "A free film of a compound in the phase tetragonal (P4₂/nmc) with (100) faces, 8 layers of cations thick, at its crystal's own lattice, with 2 × (O replaced by 2 F) on each face of the cell. What changes is the compound."], "method": "Plane-wave PAW DFT in VASP 6.6.1, with static nuclei and a 600 eV cutoff, on a neutral periodic film of Hf16O28F8 with 14 Å of vacuum and a dipole correction. It was cut from the crystal's r²SCAN+rVV10 structure (indexed on a cell of 3.565, 3.565 and 5.157 Å at 90.0°, 90.0° and 90.0°), with a face of 5.157 × 7.131 Å at 90.0°. Energies are on a 2×1 k-mesh that is shifted off Γ. Levels are on a 2×2 one with Γ, which can miss a band's edge, and so are HSE06's energies, as differences from r²SCAN+rVV10's. One-shot HSE06 is HSE06's energy and levels on r²SCAN+rVV10's orbitals, without self-consistency. There is no vibrational energy, substrate or electrode. The learned potential PET-MAD, with an electrostatic term of ours, relaxed 692 arrangements of a face on 2 cuts of the crystal, with the inside held, and then 64 whole films. It also relaxed 1 start made from the forms that like films take at another thickness or strain, in a smaller cell or in a like compound. With steps from PET-MAD, r²SCAN+rVV10 relaxed 6 structures, and this is the lowest that keeps the phase. The others ended +0.02, +0.03, +0.06, +0.09 and -0.86 eV from it. No larger cell was searched, and no other phase unless this film or a like one fell into it. Every atom was free, with no symmetry. The other functionals' values are single points on that structure and on its crystal's. By our own marks, a film keeps its phase if at most a twentieth of its middle layers' bonds break, as few are new, and as vectors they lie within 0.3 Å of the crystal's on average, and keep 40% of the differences between their lengths. A bond that moves by over 1.2 Å counts as broken.", "known_errors": ["We have no measured energy for this sort of ending.", "The crystals' ionisation energies in HSE06, one-shot or self-consistent, against 9 from photoemission on oxides and GaN: 7% off on average (our mark is 10%), and 3 are too large in size; the changes between them are 71% off (mark 50%), and 24 of 27 go the right way. This missed our marks.", "A search with twice the effort, from another seed, found a lower form, by over 0.02 J/m², in 3 of 34 films with an ending or moved ions that keep their phase. The largest gain was 0.09 J/m², or 8% of their mean surface energy.", "The records give the forms so found, but a film with no such start may have missed as much.", "In PBEsol, Quantum ESPRESSO's energies for each area differ from VASP's by 1.1% on average, in 82 of our bare films.", "On average over the 348 of our bare HfO2 films that had both, one-shot HSE06 differs from self-consistent HSE06 by 0.3% in the energy for each area, +0.05 eV (+0.6%) in the ionisation energy and +0.13 eV (+2.5%) in the gap.", "Another code, our DFT code, with its own PAW files, puts the polar, antipolar and tetragonal crystals' r²SCAN+rVV10 energies over the monoclinic's within 2.1 meV per cation of VASP's, and within 3.5%."], "doubts": ["Some of these results are doubtful; see the notes after them."], "thickness_at_the_crystal's_density_nm": 1.43, "r²SCAN+rVV10_phase": "Of the 96 bonds that its middle has as cut, it has broken 0, and it has made 0 new. As vectors they lie 0.04 Å from the crystal's, and have 95% of the differences between their lengths. The coordination there is 6.9. So it keeps its phase. It is only metastable, as another film that was found lies 0.86 eV a cell (54 meV per cation) lower in r²SCAN+rVV10, at the same lattice. Of the 96 bonds that that one's middle has as cut, it has broken 8, and it has made 0 new. As vectors they lie 0.47 Å from the crystal's, and have 13% of the differences between their lengths. The coordination there is 6.2. So it has left its phase, as it was cut. Of the compound's crystals that we calculated, each turned and strained to fit, the nearest to its middle is tetragonal (P4₂/nmc), with the atoms a root-mean-square 0.22 Å off, and the next is cubic P-43m (the rhombohedral R3m phase before any strain), at 0.28 Å. That is no close fit.", "energies": {"about": "The film's energy over that of its crystal and the gases, for the area of its two faces, so it's their mean. The cell takes up 8 HF and gives off 4 H2O, as free molecules at 0 K.", "surface_energy_J_per_m2": {"r²SCAN+rVV10": -0.261, "r²SCAN": -0.468, "PBEsol": -0.366, "LDA": -0.345, "one-shot HSE06": -0.442}, "the_compound's_usual_phase": "monoclinic (P2₁/c)", "the_film's_energy_over_that_phase's_crystal_and_the_gases_meV_per_cation": {"r²SCAN+rVV10": 52.9, "r²SCAN": 13.2, "PBEsol": 29.8, "LDA": 15.5, "one-shot HSE06": 28.7}, "its_own_crystal's_part_of_that_meV_per_cation": {"r²SCAN+rVV10": 127.8, "r²SCAN": 147.5, "PBEsol": 134.8, "LDA": 114.6, "one-shot HSE06": 155.5}, "coverage": "5.44 × (O replaced by 2 F) per nm²", "energy_of_the_change_from_the_bare_film_eV": {"for": "each (O replaced by 2 F)", "r²SCAN+rVV10": -2.183, "r²SCAN": -2.081, "PBEsol": -1.831, "LDA": -2.109, "one-shot HSE06": -1.857, "methods_agree_on_the_sign": "yes"}}, "r²SCAN+rVV10_stress": {"about": "The film's stress beyond its crystal's, as the mean of its two faces. It's positive where a face would shrink, and x is along the cell's first axis.", "surface_stress_N_per_m": {"xx": -0.54, "yy": 0.45, "xy": -0.01}}, "levels_eV": {"the_top's_vacuum_over_the_bottom's": {"r²SCAN+rVV10": 0.0, "r²SCAN": 0.0, "PBEsol": 0.0, "LDA": 0.0}, "about_the_edges": "Against the vacuum beside each face. The film's own edges are its last filled and first empty levels, wherever in the film they lie. The crystal's edges are those of the bulk, placed by the mean potential at the middle layers' cations, so they leave out surface states and confinement.", "the_film's_own_edges": {"r²SCAN+rVV10": {"top": {"ionisation_energy": 10.0, "electron_affinity": 4.62}, "bottom": {"ionisation_energy": 9.99, "electron_affinity": 4.62}, "gap": 5.38}, "one-shot HSE06": {"top": {"ionisation_energy": 10.74, "electron_affinity": 4.14}, "bottom": {"ionisation_energy": 10.73, "electron_affinity": 4.14}, "gap": 6.59}}, "the_crystal's_edges": {"r²SCAN+rVV10": {"top": {"ionisation_energy": 9.97, "electron_affinity": 4.8}, "bottom": {"ionisation_energy": 9.97, "electron_affinity": 4.8}, "gap": 5.17}, "one-shot HSE06": {"top": {"ionisation_energy": 10.68, "electron_affinity": 4.34}, "bottom": {"ionisation_energy": 10.68, "electron_affinity": 4.34}, "gap": 6.34}}}, "r²SCAN+rVV10_structure": {"about": "Coordinations are Hoppe's effective ones, with their weighted bond lengths. An anion's charge is Bader's, with its hydrogens'. A face's anions are those down to 1.2 Å under its outer layer of cations.", "space_group_within_0.05_A": "P2_1/m", "its_cut_leaves_two_like_faces": true, "the_crystal": {"coordination": 6.8, "bond_A": 2.143, "bader_charge_e": 2.67, "anions": ["8 O on 4 cations at 2.21 Å, -1.34 e"]}, "layers_of_cations_from_the_top": {"coordination": [5.4, 7.0, 7.0, 6.8, 6.8, 7.0, 7.0, 5.4], "bond_A": [2.049, 2.139, 2.153, 2.145, 2.145, 2.152, 2.14, 2.049], "bader_charge_e": [2.68, 2.7, 2.68, 2.68, 2.68, 2.68, 2.7, 2.68]}, "spacings_between_them_A": [1.692, 1.812, 1.76, 1.805, 1.762, 1.81, 1.694], "their_changes_from_the_crystal's_percent": [-5.1, 1.6, -1.3, 1.3, -1.2, 1.5, -5.0], "each_face's_anions_and_any_foreign_ones_inside": {"top": ["2 F on 1 cation at 1.88 Å, -0.66 e", "2 F on 3 cations at 2.29 Å, -0.78 e", "2 O on 3 cations at 2.08 Å, -1.28 e"], "bottom": ["2 F on 1 cation at 1.88 Å, -0.66 e", "2 F on 3 cations at 2.29 Å, -0.78 e", "2 O on 3 cations at 2.08 Å, -1.28 e"]}, "cell_A": [[5.157, 0.0, 0.0], [0.0, 7.131, 0.0], [0.0, 0.0, 30.0]], "fractional_positions": {"F": "0.9530 0.2493 0.7669; 0.9533 0.7493 0.7668; 0.7309 0.4993 0.7079; 0.7310 0.9991 0.7079; 0.7624 0.2506 0.2922; 0.7623 0.7488 0.2922; 0.5429 0.9997 0.2332; 0.5384 0.4996 0.2331", "Hf": "0.0340 0.2497 0.7056; 0.0340 0.7497 0.7056; 0.5044 0.4996 0.6492; 0.5043 0.9996 0.6492; 0.9999 0.2495 0.5888; 0.9999 0.7495 0.5888; 0.4972 0.9995 0.5301; 0.4971 0.4995 0.5301; 0.9947 0.7495 0.4699; 0.9947 0.2494 0.4699; 0.4925 0.4994 0.4112; 0.4926 0.9994 0.4112; 0.9887 0.2493 0.3509; 0.9887 0.7494 0.3509; 0.4592 0.4994 0.2945; 0.4593 0.9994 0.2944", "O": "0.2255 0.4996 0.7031; 0.2256 0.9997 0.7031; 0.7990 0.2493 0.6500; 0.7990 0.7493 0.6499; 0.3072 0.7496 0.6452; 0.3072 0.2496 0.6452; 0.7027 0.4994 0.5892; 0.7028 0.9996 0.5892; 0.2010 0.9995 0.5888; 0.2010 0.4996 0.5887; 0.2952 0.2494 0.5298; 0.2952 0.7496 0.5298; 0.7954 0.7494 0.5297; 0.7955 0.2496 0.5297; 0.6961 0.9995 0.4704; 0.6962 0.4995 0.4703; 0.1964 0.4995 0.4703; 0.1965 0.9995 0.4702; 0.2915 0.2496 0.4112; 0.2915 0.7493 0.4112; 0.7898 0.2490 0.4108; 0.7898 0.7500 0.4108; 0.1859 0.9994 0.3549; 0.1859 0.4994 0.3547; 0.6941 0.4997 0.3502; 0.6942 0.9997 0.3500; 0.2678 0.2492 0.2970; 0.2677 0.7496 0.2970"}}, "notes_on_the_results": {"doubts": ["Any faces with which it leaves its phase are passed over, so its faces needn't be those that it has at other thicknesses.", "No barrier towards the lower film was calculated, so this one may only rest on a shoulder on the way there.", "The bare film leaves this phase, so the energy of the change from it includes that, and is only rough. "]}, "run_times": ["a crystal's r²SCAN+rVV10 relaxation in VASP, with steps from PET-MAD, 6 runs (12 atoms): 264 to 519 s each on 8 vCPUs (AMD EPYC).", "a search of the faces with the learned potential PET-MAD, 6 runs (48 to 52 atoms): 139 to 568 s each on 16 vCPUs (AMD EPYC, Intel Xeon).", "a film's r²SCAN+rVV10 relaxation in VASP, with steps from PET-MAD, 14 runs (48 to 52 atoms): 426 to 2,259 s each on 16 vCPUs (AMD EPYC, Intel Xeon).", "relaxations with the learned potential PET-MAD, 5 runs (48 to 52 atoms): 27 to 108 s each on 8 vCPUs (AMD EPYC, Intel Xeon).", "a film's single points in VASP, in r²SCAN+rVV10, r²SCAN, PBEsol and the LDA, with Bader's charges by critic2, 2 runs (48 to 52 atoms): 603 to 1,237 s each on 16 vCPUs (AMD EPYC, Intel Xeon).", "a film's one-shot HSE06 single point in VASP, after one in r²SCAN+rVV10, 2 runs (48 to 52 atoms): 631 to 858 s each on 16 vCPUs (AMD EPYC).", "a crystal's single points in VASP, in r²SCAN+rVV10, r²SCAN, PBEsol and the LDA, with Bader's charges by critic2, 2 runs (12 atoms): 150 to 288 s each on 8 vCPUs (AMD EPYC).", "a crystal's one-shot HSE06 single point in VASP, after one in r²SCAN+rVV10, 3 runs (12 atoms): 135 to 212 s each on 8 vCPUs (AMD EPYC).", "a crystal's r²SCAN+rVV10 relaxation in VASP, with steps from PET-MAD, 3 runs (12 to 24 atoms): 415 to 482 s each on 16 vCPUs (AMD EPYC).", "a crystal's single points in VASP, in r²SCAN+rVV10, r²SCAN, PBEsol and the LDA, with Bader's charges by critic2 (12 atoms): 176 s on 16 vCPUs (AMD EPYC).", "a film's HSE06 single point in VASP, after one in r²SCAN+rVV10 (48 atoms): 2,950 s on 32 vCPUs (AMD EPYC).", "a crystal's HSE06 single point in VASP, after one in r²SCAN+rVV10 (12 atoms): 969 s on 32 vCPUs (AMD EPYC).", "a molecule's r²SCAN+rVV10 relaxation in VASP, and its single points in the other functionals, 2 runs (2 to 3 atoms): 457 to 496 s each on 16 vCPUs (AMD EPYC)."]}